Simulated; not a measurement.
{"formula": "CsKMg2P2", "space_group": "P4mm", "property": "spin–orbit splittings at the band edges", "method": {"name": "r²SCAN with spin–orbit coupling", "program": "dft", "known_error": "In our tests on 11 semiconductors with no atom heavier than tellurium, r²SCAN's split-off energies were typically 5% under the measured ones (in Carrier and Wei, arXiv:cond-mat/0403409), while its gaps are usually too narrow, and its spin splittings have had only one test against measurement (Sakano et al., arXiv:1205.3005)."}, "notes": ["The bands, and so the gap, were made self-consistent with spin–orbit coupling, with no atom moved.", "The remaining notes are on the crystal's structure and ground state.", "The gap in r²SCAN+rVV10 is typically 20 to 30% too narrow, by our tests."], "structure": {"cell": {"a": 4.46, "c": 8.117}, "sites": [["Cs", "1a", 0, 0, 0], ["K", "1b", 0.5, 0.5, 0.2922], ["Mg", "2c", 0.5, 0, 0.6261], ["P", "1a", 0, 0, 0.4525], ["P", "1b", 0.5, 0.5, 0.7949]], "relaxed_in": "r²SCAN+rVV10", "starting_structure": "a calculated one from the Open Quantum Materials Database"}, "values": {"r²SCAN_gap_without_the_coupling_eV": 2.05, "r²SCAN_gap_with_the_coupling_eV": 2.02, "valence_top_at": "Z", "conduction_bottom_at": "Γ", "valence_spin_splitting_meV": 0, "valence_spin_splitting_coefficient_α_eV_Å": "under 0.05", "conduction_spin_splitting_meV": 0, "conduction_spin_splitting_coefficient_α_eV_Å": 0.09}, "ground_state": {"method": "r²SCAN+rVV10", "program": "dft", "energy_above_hull_meV_per_atom": 16, "magnetic_order": "none"}, "notes_on_the_results": {"notes": ["Without the coupling, neither edge is a threefold level that lies clear of the other bands, so no split-off energy is given.", "Spins at the valence edge: the band's two branches lie within 1 meV of each other. Near Z they have no splitting that is linear in k, or one with a coefficient under 0.05 eV Å.", "Spins at the conduction edge: the band's two branches lie within 1 meV of each other. Near Γ they part by 2αk, with a linear coefficient α of 0.09 eV Å across [0 0 1] and next to nothing along it. The spins circle round the point at right angles to k, in Rashba's pattern. Their component along any one axis makes up at most 50% of their squared length, with each direction of k weighted by its splitting squared. Rashba's pattern makes up 100% of the spins' squared length, with the same weights."]}, "run_times": {"this_property": ["r²SCAN single point, 2 runs (6 atoms): 5 s (75 k-points) and 7 s (216 k-points) on 4 vCPUs (Intel Xeon).", "r²SCAN single point with band energies, 4 runs (6 atoms, 75 k-points): from 5 s (bands at 9 k-points) to 13 s (bands at 80 k-points) on 4 vCPUs (Intel Xeon), summing to 34 s.", "r²SCAN+SOC single point with band energies (6 atoms, 75 k-points, with a search for the band edges over many further k-points): 12 s on 16 vCPUs (Intel Xeon).", "Together these used 6.3 vCPU-minutes."]}}